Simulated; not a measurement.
{"formula": "MnNiAs4", "space_group": "P2/m", "property": "relaxed structure and formation energy", "method": {"name": "r²SCAN", "program": "dft", "known_error": "On magnetic metals in our tests, it missed measured formation enthalpies by 0.08 eV per atom and volumes by 2% on average. Its competing phases and elements may have used one too. Put on one zero, their energies agreed within 0.13 meV per atom in nine of ten, but about one magnetic run in fifty ended in another state."}, "notes": ["A learned potential took the relaxation's first steps, and DFT finished it. No distortion of lower symmetry was looked for, except any that an order of spins or orbitals brings, so the crystal may be unstable against one.", "The hull is built from a list of measured and predicted phases of these elements, in the same method. Most of those were relaxed by a learned potential and then loosely by DFT, which in a few left the potential's cell as it was.", "In our tests the cohesive energies of 22 transition metals missed by 0.4 eV per atom on average, and a compound carries its elements' errors in proportion.", "The states at the Fermi level are averaged over about 0.1 eV.", "A label such as As1 counts that element's sites, in the structure's order.", "Our list of phases has no other structure of this formula, so none was compared.", "r²SCAN can give a metal moments that are too large, or that the real one lacks, and can choose the wrong order."], "caution": "Some of these results are doubtful; see the notes after them.", "structure": {"cell": {"a": 4.97, "b": 3.476, "c": 5.971, "beta": 90.11}, "sites": [["Mn", "1a", 0, 0, 0], ["Ni", "1h", 0.5, 0.5, 0.5], ["As", "2m", 0.2002, 0, 0.38], ["As", "2n", 0.315, 0.5, 0.8637]], "relaxed_in": "r²SCAN", "before_relaxation": {"source": "a calculated one from the Open Quantum Materials Database", "space_group": "P2/m", "cell": {"a": 5.289, "b": 2.975, "c": 6.008, "beta": 90.12}, "sites": [["Mn", "1a", 0, 0, 0], ["Ni", "1h", 0.5, 0.5, 0.5], ["As", "2m", 0.176, 0, 0.3579], ["As", "2n", 0.3167, 0.5, 0.8678]]}}, "values": {"formation_energy_eV_per_atom": -0.262, "energy_above_hull_meV_per_atom": 27, "cohesive_energy_eV_per_atom": 3.49, "band_gap_eV": 0.0, "states_at_fermi_level_per_eV_per_atom": 0.37, "unenhanced_sommerfeld_coefficient_mJ_per_K2_per_mol_of_atoms": 0.88, "density_g_per_cm3": 6.65, "volume_Å3_per_atom": 17.2, "magnetic_order": "antiferromagnetic", "kind_of_order_is_decided_in_this_method": true, "net_moment_μB_per_formula_unit": 0.0, "dimensions_of_bonding": 3, "is_polar": false, "nearest_neighbours_Å": {"Ni–As": 2.36, "Mn–As": 2.48}, "neighbours": {"Mn": "6 As at 2.48 Å [MnAs₆ octahedron]", "Ni": "6 As (2 at 2.36 and 4 at 2.40 Å) [NiAs₆ octahedron]", "As1": "2 Ni at 2.40 Å, 1 As at 2.45 Å and 1 Mn at 2.48 Å", "As2": "1 Ni at 2.36 Å, 1 As at 2.45 Å and 2 Mn at 2.48 Å"}, "shortest_distances_of_other_pairs_Å": {"Mn–Mn": 3.48, "Ni–Ni": 3.48}, "lowest_mixture_of_other_formulas": [{"formula": "NiAs2", "space_group": "Pnnm", "share_of_atoms": 0.5, "formation_energy_eV_per_atom": -0.28, "structure_is_from": "the Materials Project"}, {"formula": "MnAs", "space_group": "P6_3/mmc", "share_of_atoms": 0.333, "formation_energy_eV_per_atom": -0.446, "structure_is_from": "the Materials Project"}, {"formula": "As", "share_of_atoms": 0.167}], "energy_above_that_mixture_meV_per_atom": 27}, "notes_on_the_results": {"notes": ["The crystal's relaxation moved far from the starting structure.", "Through its 6 As, Mn shares edges with 2 Mn, and corners with 8 Ni. Through its 6 As, Ni shares edges with 2 Ni, and corners with 8 Mn.", "The formation energy is relative to antiferromagnetic δ-Mn (lower in r²SCAN than its usual form), ferromagnetic fcc Ni and black As (not its usual form)."]}, "run_times": {"relaxation_and_ground_state": ["The learned potential PET-OMat, first guess at the structure, which DFT may not use (6 atoms): 7 s on 4 vCPUs (Intel Xeon).", "r²SCAN single point, 10 runs (6 atoms): from 10 s (96 k-points, spin-polarised) to 26 s (480 k-points, spin-polarised, light settings) on 4 vCPUs (AMD EPYC), summing to 3.1 min.", "r²SCAN single point, 14 runs (spin-polarised): from 11 s (12 atoms, 210 k-points, light settings) to 37 s (24 atoms, 108 k-points, light settings) on 16 vCPUs (AMD EPYC), summing to 4.2 min.", "r²SCAN relaxation, 4 runs (spin-polarised): from 12 s (6 atoms, 360 k-points, 3 steps) to 45 s (12 atoms, 440 k-points, 7 steps) on 16 vCPUs (AMD EPYC), summing to 1.8 min.", "r²SCAN single point with band energies (12 atoms, 440 k-points, bands at 311 k-points, spin-polarised): 36 s on 16 vCPUs (AMD EPYC).", "Together these used 2.0 vCPU-hours."]}}